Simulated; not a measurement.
{"formula": "AsF5", "space_group": "I4/m", "property": "refractive index and optical absorption", "method": {"name": "r²SCAN+rVV10 by independent particles, moved to HSE06's gap, without excitons, local fields, phonons or spin–orbit coupling", "program": "dft", "known_error": "In our tests on 54 crystals with direct gaps over 1.2 eV, it missed the refractive index measured below the gap by 3% on average, while Abbe numbers were about a quarter too high, and absorption near the edge was often only half the measured."}, "notes": ["Local fields would lower the index and the absorption most for light polarised perpendicular to its chains.", "The onsets rest on HSE06's gap, which is too narrow in such halides, and leave out excitons, which lower a real edge and so take back part of that error. In our tests on five, that gap lay from 1.5 eV under the measured edge of absorption to 0.3 above it.", "The remaining notes are on the crystal's structure and ground state.", "The gap of a halide in r²SCAN+rVV10 is typically 25 to 35% too narrow, by our tests."], "values": {"refractive_index_at_long_wavelengths": 1.47, "electronic_permittivity": 2.16, "refractive_index_at_589_nm": 1.48, "refractive_index_at_589_nm_by_polarisation": {"across c": 1.48, "along c": 1.47}, "birefringence_at_long_wavelengths": 0.013, "birefringence_at_589_nm": 0.013, "abbe_number": 81, "onset_of_direct_absorption_at_1_per_μm_eV": 7.23, "onset_above_band_gap_eV": 0.51, "onset_of_direct_absorption_at_10_per_μm_eV": 7.6, "direct_absorption_at_589_nm_per_μm": 0, "efficiency_of_an_ideal_solar_cell_0.5_μm_thick_by_direct_absorption_percent": 0.0}, "structure": {"cell": {"a": 6.21, "c": 3.782}, "sites": [["As", "2a", 0, 0, 0], ["F", "2b", 0, 0, 0.5], ["F", "8h", 0.0713, 0.2632, 0]], "relaxed_in": "r²SCAN+rVV10", "starting_structure": "a calculated one from the Alexandria database"}, "ground_state": {"method": "r²SCAN+rVV10", "program": "dft", "energy_above_hull_meV_per_atom": 25, "magnetic_order": "none"}, "notes_on_the_results": {"notes": ["Every transition is moved up by 1.65 eV, which makes the least direct gap 6.95 eV, as in HSE06. The band gap in HSE06 is 6.72 eV, and without phonons nothing is absorbed between the two.", "The transition across r²SCAN+rVV10's least direct gap, at Γ, is forbidden or nearly so: its Kane energy 2|p|²/m is under 0.01 eV. The first transition at that point whose mean Kane energy is 1 eV or more lies 0.33 eV higher.", "Some polarisation reaches 1 per μm at 7.12 eV, and at 7.45 eV all of them do, a spread of 0.33 eV. By axis, it is first reached at 7.12 eV across c and 7.45 eV along c.", "Up to 14 eV, the mean ε₂, smoothed by 0.1 eV, has peaks of 1.3 at 8.6 eV, 0.41 at 10.9 eV, 2.6 at 12.5 eV and 1.7 at 13.5 eV.", "The remaining notes are on the crystal's structure and ground state.", "The crystal lies 25 meV per atom above another structure of this formula, a measured one (COD 1540289) in space group P6_3/mmc, made of separate AsF₅ molecules."]}, "run_times": {"this_property": ["HSE06 single point with band energies (6 atoms, 81 k-points, bands at 5 k-points): 7 s on 16 vCPUs (Intel Xeon).", "r²SCAN+rVV10 single point with independent-particle optics (6 atoms, 256 k-points, 128-point k-mesh for the optics, 43 bands, k·p interpolation between the k-points): 25 s on 4 vCPUs (Intel Xeon).", "r²SCAN+rVV10 single point with independent-particle optics (6 atoms, 256 k-points, 1 k-point for the optics, 12 empty bands): 6 s on 4 vCPUs (Intel Xeon).", "Together these used 3.9 vCPU-minutes."]}}